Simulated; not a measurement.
{"formula": "NbCuZn", "space_group": "I4mm", "property": "orbital make-up of the electronic states", "method": {"name": "r²SCAN, with Löwdin's projections of the states", "program": "our DFT code", "known_error": "In our tests on 61 crystals, our DFT code and VASP agreed within 0.05 eV on a centre and 1 point on a share nine times in ten, but another choice of orbitals often changes a share by 10 to 60% of itself, and typically moves a centre by 0.1 eV, or by 0.3 for an early metal's d and 0.7 for a metal's p."}, "notes": ["Our DFT code projects the states on free atoms' orbitals, made orthogonal by Löwdin's method, and our own script averages over energy, so counts and shares are approximate.", "A shell's centre is the mean energy of the middle 80% of its filled states, over all its element's atoms, and its marks are the means around their 10% and 90% points. Its count includes its share of the bonds, so a formally empty shell has one too.", "In our tests against measurement (in arXiv:1505.05245 and arXiv:2007.11150), r²SCAN put the d states of Zn and Cd 1.6 to 3.2 eV too high.", "Energies are from the Fermi level, and states are counted down to −12 eV, or −17 for Nb 4d and Zn 3d. A shell may have gaps between its marks, so its centre is a mean and needn't be a level. Weight in a distant band can pull a mark far out, and the centre too.", "Densities of states are of both spins, and are converged to about 5%, except beside narrow peaks and in dips. Those at the Fermi level are averaged over about 0.1 eV, so beside a steep edge they take in its tail.", "The rest of the states lies in shells that aren't named, such as most elements' outer s, or in no orbital, as between the atoms. Most metals' empty p shells aren't projected on, so their neighbours' counts and shares take in part of that weight."], "values": {"filled_shells": {"Nb 4d": {"electrons_per_atom": 4.6, "centre_eV": -1.95, "lower_mark_eV": -4.7, "upper_mark_eV": -0.3}, "Cu 3d": {"electrons_per_atom": 9.7, "centre_eV": -3.24, "lower_mark_eV": -4.1, "upper_mark_eV": -2.2}, "Zn 3d": {"electrons_per_atom": 9.9, "centre_eV": -7.34, "lower_mark_eV": -7.7, "upper_mark_eV": -6.8}}, "states_at_the_fermi_level_per_eV_per_atom": 0.5, "mean_states_per_eV_per_atom_in_ranges_from_the_fermi_level": {"−1.5 to 0 eV": 0.76, "−0.3 to 0 eV": 0.65, "0 to 0.3 eV": 0.44, "0 to 1.5 eV": 0.34}, "shares_at_the_fermi_level_percent": {"Nb 4d": 67, "Cu 3d": 9, "Zn 3d": 1, "the rest": 23}, "states_at_the_fermi_level_per_eV_per_atom_of_its_element": {"Nb 4d": 0.99, "Cu 3d": 0.13, "Zn 3d": 0.018}}, "structure": {"cell": {"a": 2.806, "c": 10.944}, "sites": [["Nb", "2a", 0, 0, 0], ["Cu", "2a", 0, 0, 0.3245], ["Zn", "2a", 0, 0, 0.6823]], "relaxed_in": "r²SCAN", "starting_structure": "a calculated one from the Alexandria database"}, "ground_state": {"method": "r²SCAN", "program": "our DFT code", "energy_above_hull_meV_per_atom": 59, "magnetic_order": "none"}, "notes_on_the_results": {"notes": ["Within 1.5 eV of the Fermi level the density of states, per eV and atom and averaged over about 0.1 eV, is highest (0.87) at −1.40 eV. Within 1.5 eV of the Fermi level it is lowest (0.25) at +1.25 eV."]}, "run_times": {"this_property": ["Our DFT code, r²SCAN single point with density of states (3 atoms, 13×13×13 k-mesh, 24×24×24 k-mesh for the density of states): 35 s on 4 vCPUs (AMD EPYC)."]}}